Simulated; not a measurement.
{"material": "amorphous Ta₀.₆Ti₀.₄O₂.₃ on InGaAs₂", "family": "amorphous insulators on silicon, germanium and other cubic channels", "design": {"channel": "InGaAs2", "host": "Ta", "guest": "Ti", "share": 0.4, "nitrogen": 0}, "what": "one periodic stack of amorphous Ta₀.₆Ti₀.₄O₂.₃ and InGaAs₂(001), with two interfaces", "formula": "Ga24In24Ta24Ti16As40O104", "method": "A stack is periodic, with two abrupt interfaces on InGaAs₂(001), and has no native oxide, interlayer, hydrogen or fixed charge. Both of the channel's faces end in Ga and In. The insulator has just enough extra anions to take the electrons of the faces' cut bonds. The channel is an unstrained, ordered cell of eight atoms, and not a random alloy. The insulator was melted and quenched between the faces by the learned potential PET-MAD, with every mass set to 25 u, under restraints that keep the channel whole, its back bonds free of anions, the anions apart and the film unpolarised. Then r²SCAN relaxed it for up to about eight steps at one k-point, with the channel's inner planes held, and lined up the two sides by the potentials at their atoms. The insulator's edges are medians over 6 cells of the glass alone, which PET-MAD quenched and r²SCAN relaxed. They are from PBE0 with 1/ε∞ of exact exchange, in one snapshot of PET-MAD's zero-point and 300 K vibrations. The channel's edges are HSE06's at r²SCAN's lattice, with the valence edge raised as spin–orbit coupling raises r²SCAN's. The code is our DFT code, but for the channel's lattice and spin–orbit shift and the glass's ε∞, which are VASP's.", "check_against_measurements": {"summary": "This method failed its check, against internal photoemission from one group on 12 channels and photoemission from seven groups on silicon. Between channels, a change in the insulator's conduction edge over the channel's valence edge was 0.68 eV off (root mean square), where 0.5 was allowed and predicting no change gives 0.70. A change of insulator was 0.69 eV off for electrons, against 0.64, and 0.87 for holes, against 0.92. Without silica, both were about twice as far off as predicting no change. Against internal photoemission, the conduction edges of insulators other than silica lay 0.5 eV too low on silicon, on average, and 0.5 eV too high on germanium. Barriers for holes were 0.7 eV too high on average, and Al₂O₃'s and HfO₂'s on silicon 0.9 to 2.3 eV too high. Nine of the alloy channels weren't compared, SiGe among them. The channel's gap, which the barrier for electrons subtracts, is unchecked, as are the density, the permittivity and the bonds.", "properties": {}}, "caveats": ["The potential feels no long-range field, and it sets where the ions near the interface end up, and so the interface's dipole. Melting eight pairs again in r²SCAN moved their mean barriers by up to 0.7 eV, and the standard errors leave that out.", "A stack has a gap if r²SCAN gives it over 0.3 eV at its one k-point. The others are averaged in, and the mean is unsound if they are the majority.", "By our own rule, a cell is partly crystallised if its cations' strongest Bragg peak is over half a perfect crystal's. Glassy ones have 0.15 to 0.4 of it, and some lie between.", "The hybrid's gaps of these glasses can miss those of real films by about 2 eV either way. Silica's is 9.9 eV against a measured 8.9 (Afanas'ev and Stesmans, 2000)."], "this_stack": {"electron_barrier_ev": 1.906, "hole_barrier_ev": 2.876, "r2scan_gap_at_one_k_point_ev": 1.428}, "mean_of_all_stacks": {"electron_barrier_ev": 1.822, "hole_barrier_ev": 2.96, "percent_with_a_gap": 100.0}, "partly_crystallised": false, "strongest_bragg_peak_of_the_cations": 0.227, "mean_atom_of_the_channel_faces": {"bonds_to_insulator_anions": 2.375, "bonds_to_insulator_cations": 0.125, "bonds_along_the_face": 0.0, "share_with_under_four_bonds": 0.062}, "largest_force_left_ev_angstrom": 0.113, "quench_ps": 14.4, "structure_from_learned_potential": {"lattice_angstrom": [[11.782, 0.0, 0.0], [0.0, 11.782, 0.0], [0.0, 0.0, 33.136]], "sites_fractional": [["Ga", 0.0144, 0.9729, 0.4356], ["In", 0.2636, 0.3056, 0.4546], ["Ga", 0.9651, 0.5049, 0.4392], ["In", 0.2299, 0.6501, 0.4577], ["Ga", 0.5117, 0.0292, 0.4219], ["In", 0.7447, 0.2148, 0.45], ["Ga", 0.5519, 0.5056, 0.4458], ["In", 0.7564, 0.767, 0.4476], ["As", 0.1036, 0.3759, 0.4027], ["As", 0.3605, 0.1462, 0.399], ["As", 0.1424, 0.8482, 0.3997], ["As", 0.3959, 0.6107, 0.4066], ["As", 0.6286, 0.3568, 0.4019], ["As", 0.889, 0.1132, 0.4006], ["As", 0.6108, 0.8669, 0.3962], ["As", 0.8763, 0.6448, 0.3946], ["Ga", 0.9988, 0.2463, 0.3563], ["In", 0.246, 0.9965, 0.3553], ["Ga", 0.0081, 0.7573, 0.3541], ["In", 0.2477, 0.4965, 0.3575], ["Ga", 0.4973, 0.25, 0.3554], ["In", 0.7493, 0.998, 0.3545], ["Ga", 0.4936, 0.7444, 0.355], ["In", 0.7495, 0.4991, 0.3561], ["As", 0.1151, 0.125, 0.3111], ["As", 0.385, 0.375, 0.3111], ["As", 0.1151, 0.625, 0.3111], ["As", 0.385, 0.875, 0.3111], ["As", 0.6151, 0.125, 0.3111], ["As", 0.885, 0.375, 0.3111], ["As", 0.6151, 0.625, 0.3111], ["As", 0.885, 0.875, 0.3111], ["Ga", 0.0, 0.0, 0.2667], ["In", 0.25, 0.25, 0.2667], ["Ga", 0.0, 0.5, 0.2667], ["In", 0.25, 0.75, 0.2667], ["Ga", 0.5, 0.0, 0.2667], ["In", 0.75, 0.25, 0.2667], ["Ga", 0.5, 0.5, 0.2667], ["In", 0.75, 0.75, 0.2667], ["As", 0.1151, 0.375, 0.2222], ["As", 0.385, 0.125, 0.2222], ["As", 0.1151, 0.875, 0.2222], ["As", 0.385, 0.625, 0.2222], ["As", 0.6151, 0.375, 0.2222], ["As", 0.885, 0.125, 0.2222], ["As", 0.6151, 0.875, 0.2222], ["As", 0.885, 0.625, 0.2222], ["Ga", 0.0, 0.25, 0.1778], ["In", 0.25, 0.0, 0.1778], ["Ga", 0.0, 0.75, 0.1778], ["In", 0.25, 0.5, 0.1778], ["Ga", 0.5, 0.25, 0.1778], ["In", 0.75, 0.0, 0.1778], ["Ga", 0.5, 0.75, 0.1778], ["In", 0.75, 0.5, 0.1778], ["As", 0.1151, 0.125, 0.1333], ["As", 0.385, 0.375, 0.1333], ["As", 0.1151, 0.625, 0.1333], ["As", 0.385, 0.875, 0.1333], ["As", 0.6151, 0.125, 0.1333], ["As", 0.885, 0.375, 0.1333], ["As", 0.6151, 0.625, 0.1333], ["As", 0.885, 0.875, 0.1333], ["Ga", 0.9938, 0.0013, 0.0901], ["In", 0.252, 0.2541, 0.0861], ["Ga", 0.002, 0.5011, 0.0859], ["In", 0.2489, 0.7496, 0.0898], ["Ga", 0.4943, 0.0051, 0.0903], ["In", 0.7489, 0.2503, 0.0882], ["Ga", 0.4904, 0.5064, 0.0913], ["In", 0.7539, 0.753, 0.0881], ["As", 0.1179, 0.3791, 0.0363], ["As", 0.4109, 0.1453, 0.0441], ["As", 0.1055, 0.8721, 0.0483], ["As", 0.3662, 0.6095, 0.0468], ["As", 0.6202, 0.3956, 0.0487], ["As", 0.8771, 0.1185, 0.0436], ["As", 0.611, 0.8791, 0.0467], ["As", 0.9084, 0.6479, 0.0416], ["Ga", 0.0086, 0.2266, 0.0001], ["In", 0.251, 0.0172, 0.0234], ["Ga", 0.0432, 0.7503, 0.9864], ["In", 0.2309, 0.5167, 0.982], ["Ga", 0.5718, 0.3094, 0.9854], ["In", 0.7371, 0.0006, 0.9974], ["Ga", 0.5051, 0.7282, 0.0134], ["In", 0.7476, 0.5389, 0.0075], ["O", 0.4893, 0.2257, 0.9487], ["O", 0.7592, 0.4683, 0.8203], ["O", 0.3202, 0.4755, 0.8593], ["O", 0.1544, 0.2945, 0.5068], ["O", 0.2531, 0.1067, 0.5328], ["O", 0.8143, 0.4418, 0.5509], ["Ta", 0.8862, 0.944, 0.6829], ["Ta", 0.0675, 0.9021, 0.5919], ["Ti", 0.3229, 0.3978, 0.8116], ["O", 0.9905, 0.8203, 0.8644], ["O", 0.6287, 0.5862, 0.7567], ["O", 0.7979, 0.2406, 0.7965], ["O", 0.3407, 0.3807, 0.5541], ["Ta", 0.7532, 0.535, 0.5049], ["O", 0.9536, 0.6836, 0.9405], ["O", 0.4293, 0.7748, 0.9673], ["O", 0.5865, 0.4516, 0.5006], ["Ta", 0.5825, 0.1408, 0.9152], ["O", 0.0941, 0.6231, 0.776], ["Ta", 0.8883, 0.8424, 0.9168], ["O", 0.1137, 0.114, 0.9849], ["O", 0.5816, 0.8808, 0.8792], ["Ta", 0.9912, 0.0704, 0.8582], ["O", 0.9593, 0.8814, 0.6321], ["O", 0.1922, 0.6995, 0.8365], ["Ti", 0.2686, 0.6008, 0.6794], ["O", 0.6327, 0.7534, 0.6151], ["O", 0.3218, 0.8893, 0.8969], ["O", 0.3896, 0.564, 0.7952], ["O", 0.7711, 0.7486, 0.8963], ["O", 0.922, 0.0056, 0.8113], ["O", 0.3628, 0.9803, 0.8135], ["O", 0.9958, 0.5898, 0.8639], ["O", 0.8734, 0.404, 0.8881], ["O", 0.0936, 0.4843, 0.9369], ["O", 0.1514, 0.7083, 0.6963], ["Ta", 0.2942, 0.1079, 0.79], ["O", 0.9695, 0.5711, 0.7209], ["Ta", 0.1003, 0.1443, 0.5219], ["O", 0.6274, 0.4197, 0.9458], ["O", 0.0565, 0.5992, 0.4717], ["O", 0.1905, 0.0752, 0.7448], ["Ti", 0.2984, 0.7057, 0.5806], ["O", 0.9682, 0.2321, 0.5444], ["Ta", 0.4324, 0.919, 0.8611], ["O", 0.255, 0.9381, 0.9646], ["O", 0.7655, 0.137, 0.5066], ["O", 0.1604, 0.7773, 0.4934], ["O", 0.3726, 0.1513, 0.5984], ["O", 0.7494, 0.947, 0.6532], ["Ta", 0.499, 0.2641, 0.7258], ["O", 0.938, 0.3246, 0.6279], ["O", 0.832, 0.2625, 0.703], ["O", 0.844, 0.4732, 0.9578], ["O", 0.0675, 0.4417, 0.5614], ["O", 0.7057, 0.2332, 0.8961], ["Ti", 0.4967, 0.4015, 0.5464], ["O", 0.5452, 0.4129, 0.7105], ["O", 0.6386, 0.1989, 0.7413], ["Ta", 0.0261, 0.7188, 0.7302], ["Ta", 0.6615, 0.0199, 0.5133], ["O", 0.1895, 0.6969, 0.9747], ["Ta", 0.0253, 0.7124, 0.8257], ["O", 0.8895, 0.9966, 0.896], ["O", 0.7028, 0.8866, 0.4896], ["O", 0.3133, 0.669, 0.9055], ["Ta", 0.0349, 0.0136, 0.7695], ["O", 0.4472, 0.3707, 0.7732], ["O", 0.2317, 0.5943, 0.5509], ["Ti", 0.8631, 0.3457, 0.8274], ["Ti", 0.6284, 0.7346, 0.8744], ["O", 0.1869, 0.4113, 0.7907], ["Ta", 0.0675, 0.4689, 0.7546], ["Ta", 0.33, 0.6377, 0.8499], ["Ti", 0.5703, 0.6524, 0.5792], ["O", 0.8866, 0.6745, 0.7952], ["O", 0.6765, 0.6379, 0.5419], ["O", 0.3937, 0.4907, 0.9585], ["Ta", 0.1486, 0.0606, 0.682], ["O", 0.8159, 0.0193, 0.7272], ["O", 0.0439, 0.8309, 0.7776], ["Ti", 0.7471, 0.6004, 0.7953], ["O", 0.6855, 0.9727, 0.5682], ["Ta", 0.4274, 0.0897, 0.6454], ["Ti", 0.795, 0.1719, 0.746], ["Ti", 0.3001, 0.7849, 0.9431], ["Ti", 0.1277, 0.0057, 0.9454], ["O", 0.0526, 0.9476, 0.7117], ["Ta", 0.9399, 0.3623, 0.5728], ["O", 0.1428, 0.2161, 0.6675], ["O", 0.8982, 0.796, 0.7067], ["O", 0.6087, 0.0889, 0.4578], ["O", 0.3064, 0.2381, 0.821], ["O", 0.5356, 0.26, 0.5578], ["O", 0.9523, 0.2177, 0.8544], ["O", 0.6694, 0.6066, 0.4579], ["O", 0.9403, 0.8584, 0.4673], ["O", 0.485, 0.076, 0.877], ["O", 0.7153, 0.241, 0.9778], ["O", 0.2451, 0.4672, 0.6489], ["O", 0.8583, 0.6573, 0.498], ["O", 0.8208, 0.8757, 0.9653], ["O", 0.0512, 0.3563, 0.7105], ["Ta", 0.9611, 0.5317, 0.916], ["O", 0.5109, 0.9636, 0.6306], ["O", 0.0719, 0.0769, 0.4735], ["O", 0.2072, 0.8289, 0.5802], ["O", 0.2096, 0.4927, 0.721], ["O", 0.5463, 0.6155, 0.8958], ["O", 0.1542, 0.9856, 0.6334], ["O", 0.4967, 0.0406, 0.5253], ["O", 0.6022, 0.6275, 0.9841], ["O", 0.9693, 0.0936, 0.6677], ["O", 0.4001, 0.2512, 0.4915], ["O", 0.4121, 0.1451, 0.756], ["O", 0.3143, 0.045, 0.6805], ["Ti", 0.6496, 0.9046, 0.6156], ["O", 0.6664, 0.6984, 0.8247], ["O", 0.2673, 0.4783, 0.481], ["Ta", 0.7959, 0.3216, 0.936], ["O", 0.4359, 0.7618, 0.8409], ["O", 0.0385, 0.8771, 0.9484], ["Ti", 0.2147, 0.3618, 0.6865], ["O", 0.5209, 0.1885, 0.6723], ["O", 0.3412, 0.2962, 0.702], ["O", 0.9739, 0.1467, 0.7502], ["O", 0.314, 0.6755, 0.6331], ["O", 0.6382, 0.0293, 0.9469], ["O", 0.1275, 0.0599, 0.816], ["Ta", 0.4861, 0.5246, 0.7478], ["Ta", 0.0068, 0.7462, 0.5006], ["O", 0.9626, 0.4068, 0.7921], ["O", 0.9939, 0.7923, 0.554], ["O", 0.0453, 0.0294, 0.5598], ["O", 0.9289, 0.252, 0.9523], ["Ta", 0.4072, 0.1642, 0.5386], ["O", 0.5347, 0.5002, 0.5853], ["O", 0.1188, 0.0621, 0.8959], ["Ti", 0.5288, 0.5408, 0.9433], ["Ti", 0.216, 0.4486, 0.5334], ["Ti", 0.9649, 0.253, 0.6778], ["O", 0.8453, 0.4402, 0.4686], ["O", 0.4429, 0.7202, 0.5599], ["O", 0.404, 0.6054, 0.7087]]}, "structure_after_r2scan": {"lattice_angstrom": [[11.782, 0.0, 0.0], [0.0, 11.782, 0.0], [0.0, 0.0, 33.136]], "sites_fractional": [["Ga", 0.0135, 0.9702, 0.435], ["In", 0.2616, 0.3038, 0.454], ["Ga", 0.9618, 0.5025, 0.439], ["In", 0.2291, 0.6439, 0.4586], ["Ga", 0.513, 0.0338, 0.4232], ["In", 0.7508, 0.2236, 0.4503], ["Ga", 0.5502, 0.5057, 0.4442], ["In", 0.7544, 0.7676, 0.4477], ["As", 0.1018, 0.3745, 0.4029], ["As", 0.3612, 0.1477, 0.399], ["As", 0.1429, 0.8456, 0.3999], ["As", 0.3941, 0.6123, 0.4067], ["As", 0.6277, 0.3569, 0.4012], ["As", 0.8893, 0.1137, 0.401], ["As", 0.6073, 0.8683, 0.3975], ["As", 0.8752, 0.6452, 0.3948], ["Ga", 0.9982, 0.2451, 0.3558], ["In", 0.246, 0.9961, 0.3559], ["Ga", 0.0077, 0.7564, 0.3542], ["In", 0.2469, 0.496, 0.3577], ["Ga", 0.4977, 0.25, 0.355], ["In", 0.7484, 0.9977, 0.3553], ["Ga", 0.494, 0.7456, 0.3548], ["In", 0.7491, 0.4992, 0.356], ["As", 0.1151, 0.125, 0.3111], ["As", 0.385, 0.375, 0.3111], ["As", 0.1151, 0.625, 0.3111], ["As", 0.385, 0.875, 0.3111], ["As", 0.6151, 0.125, 0.3111], ["As", 0.885, 0.375, 0.3111], ["As", 0.6151, 0.625, 0.3111], ["As", 0.885, 0.875, 0.3111], ["Ga", 0.0, 0.0, 0.2667], ["In", 0.25, 0.25, 0.2667], ["Ga", 0.0, 0.5, 0.2667], ["In", 0.25, 0.75, 0.2667], ["Ga", 0.5, 0.0, 0.2667], ["In", 0.75, 0.25, 0.2667], ["Ga", 0.5, 0.5, 0.2667], ["In", 0.75, 0.75, 0.2667], ["As", 0.1151, 0.375, 0.2222], ["As", 0.385, 0.125, 0.2222], ["As", 0.1151, 0.875, 0.2222], ["As", 0.385, 0.625, 0.2222], ["As", 0.6151, 0.375, 0.2222], ["As", 0.885, 0.125, 0.2222], ["As", 0.6151, 0.875, 0.2222], ["As", 0.885, 0.625, 0.2222], ["Ga", 0.0, 0.25, 0.1778], ["In", 0.25, 0.0, 0.1778], ["Ga", 0.0, 0.75, 0.1778], ["In", 0.25, 0.5, 0.1778], ["Ga", 0.5, 0.25, 0.1778], ["In", 0.75, 0.0, 0.1778], ["Ga", 0.5, 0.75, 0.1778], ["In", 0.75, 0.5, 0.1778], ["As", 0.1151, 0.125, 0.1333], ["As", 0.385, 0.375, 0.1333], ["As", 0.1151, 0.625, 0.1333], ["As", 0.385, 0.875, 0.1333], ["As", 0.6151, 0.125, 0.1333], ["As", 0.885, 0.375, 0.1333], ["As", 0.6151, 0.625, 0.1333], ["As", 0.885, 0.875, 0.1333], ["Ga", 0.9954, 1.0, 0.0898], ["In", 0.2532, 0.2529, 0.0858], ["Ga", 0.0033, 0.4999, 0.0857], ["In", 0.2508, 0.7479, 0.09], ["Ga", 0.4941, 0.0059, 0.0897], ["In", 0.7513, 0.2477, 0.088], ["Ga", 0.4928, 0.5036, 0.0906], ["In", 0.7548, 0.7521, 0.0881], ["As", 0.12, 0.3793, 0.0361], ["As", 0.4127, 0.146, 0.0427], ["As", 0.1094, 0.8713, 0.0479], ["As", 0.3675, 0.6079, 0.0463], ["As", 0.6227, 0.3923, 0.0474], ["As", 0.8783, 0.1146, 0.0428], ["As", 0.611, 0.8775, 0.0465], ["As", 0.9124, 0.6488, 0.0416], ["Ga", 0.0114, 0.2255, 0.0007], ["In", 0.253, 0.0171, 0.0219], ["Ga", 0.0495, 0.7517, 0.9864], ["In", 0.2371, 0.519, 0.9817], ["Ga", 0.577, 0.306, 0.9839], ["In", 0.7384, 0.9947, 0.9966], ["Ga", 0.5077, 0.7254, 0.0129], ["In", 0.7526, 0.5377, 0.0072], ["O", 0.497, 0.225, 0.946], ["O", 0.7602, 0.4655, 0.8213], ["O", 0.3218, 0.4756, 0.8582], ["O", 0.1526, 0.2923, 0.5064], ["O", 0.2531, 0.1062, 0.5323], ["O", 0.8101, 0.4373, 0.5494], ["Ta", 0.8811, 0.941, 0.6817], ["Ta", 0.0612, 0.896, 0.5902], ["Ti", 0.3224, 0.3947, 0.8116], ["O", 0.9968, 0.82, 0.8635], ["O", 0.6304, 0.5777, 0.756], ["O", 0.7988, 0.2392, 0.7959], ["O", 0.3393, 0.3689, 0.5535], ["Ta", 0.7499, 0.5308, 0.5039], ["O", 0.9624, 0.6831, 0.94], ["O", 0.4339, 0.7741, 0.9668], ["O", 0.5828, 0.4503, 0.4993], ["Ta", 0.5938, 0.1406, 0.9134], ["O", 0.0931, 0.6202, 0.7746], ["Ta", 0.8926, 0.8379, 0.9163], ["O", 0.1164, 0.1129, 0.9846], ["O", 0.591, 0.8737, 0.8777], ["Ta", 0.9913, 0.0653, 0.857], ["O", 0.9516, 0.8806, 0.6307], ["O", 0.1954, 0.7012, 0.8334], ["Ti", 0.2685, 0.5974, 0.6786], ["O", 0.6338, 0.7519, 0.6135], ["O", 0.3384, 0.8939, 0.8972], ["O", 0.3926, 0.5617, 0.7943], ["O", 0.7826, 0.7364, 0.8942], ["O", 0.92, 0.0025, 0.81], ["O", 0.3617, 0.9816, 0.8137], ["O", 0.0043, 0.5895, 0.8633], ["O", 0.8819, 0.4036, 0.8876], ["O", 0.1006, 0.4842, 0.9372], ["O", 0.1497, 0.7044, 0.6949], ["Ta", 0.2891, 0.1047, 0.7895], ["O", 0.9668, 0.5674, 0.7204], ["Ta", 0.0998, 0.1407, 0.5206], ["O", 0.6354, 0.419, 0.9455], ["O", 0.0551, 0.5935, 0.4719], ["O", 0.187, 0.0708, 0.7433], ["Ti", 0.2997, 0.7026, 0.5809], ["O", 0.9703, 0.2272, 0.5453], ["Ta", 0.443, 0.9192, 0.8593], ["O", 0.2547, 0.9369, 0.963], ["O", 0.7681, 0.1429, 0.507], ["O", 0.1596, 0.768, 0.4956], ["O", 0.3745, 0.153, 0.5977], ["O", 0.7407, 0.9457, 0.6542], ["Ta", 0.497, 0.2572, 0.7251], ["O", 0.9339, 0.3235, 0.6274], ["O", 0.8282, 0.2611, 0.7033], ["O", 0.8503, 0.4749, 0.957], ["O", 0.0639, 0.4389, 0.5611], ["O", 0.7162, 0.2344, 0.8944], ["Ti", 0.4946, 0.4013, 0.5454], ["O", 0.5429, 0.4058, 0.7095], ["O", 0.636, 0.1942, 0.7423], ["Ta", 0.0241, 0.7154, 0.7288], ["Ta", 0.6644, 0.0254, 0.5127], ["O", 0.1952, 0.6989, 0.9732], ["Ta", 0.0278, 0.7106, 0.8248], ["O", 0.8905, 0.9921, 0.8954], ["O", 0.7051, 0.8917, 0.4894], ["O", 0.3155, 0.6721, 0.903], ["Ta", 0.0304, 0.0119, 0.7673], ["O", 0.4451, 0.3666, 0.7725], ["O", 0.2371, 0.5849, 0.5536], ["Ti", 0.8646, 0.3428, 0.828], ["Ti", 0.6385, 0.7291, 0.8738], ["O", 0.1873, 0.4115, 0.7899], ["Ta", 0.0663, 0.4658, 0.754], ["Ta", 0.3325, 0.639, 0.8474], ["Ti", 0.5684, 0.6524, 0.5778], ["O", 0.8876, 0.6701, 0.7956], ["O", 0.6732, 0.6359, 0.5403], ["O", 0.4006, 0.491, 0.9582], ["Ta", 0.1445, 0.0584, 0.68], ["O", 0.8177, 0.0156, 0.728], ["O", 0.0423, 0.8278, 0.7756], ["Ti", 0.7487, 0.5952, 0.7947], ["O", 0.6856, 0.9764, 0.5681], ["Ta", 0.4249, 0.0848, 0.6439], ["Ti", 0.7937, 0.1691, 0.746], ["Ti", 0.3061, 0.7857, 0.9417], ["Ti", 0.1279, 0.0067, 0.9443], ["O", 0.0488, 0.9462, 0.7096], ["Ta", 0.9362, 0.359, 0.572], ["O", 0.1367, 0.2142, 0.6663], ["O", 0.8953, 0.7937, 0.7057], ["O", 0.6136, 0.0955, 0.4573], ["O", 0.3015, 0.2349, 0.8203], ["O", 0.5376, 0.2613, 0.5564], ["O", 0.9517, 0.2126, 0.8541], ["O", 0.6677, 0.6056, 0.457], ["O", 0.9413, 0.8558, 0.4672], ["O", 0.5016, 0.0745, 0.874], ["O", 0.7202, 0.2371, 0.9758], ["O", 0.2438, 0.4658, 0.6476], ["O", 0.8562, 0.6518, 0.497], ["O", 0.8177, 0.8682, 0.9634], ["O", 0.0482, 0.3529, 0.7102], ["Ta", 0.9691, 0.5313, 0.9156], ["O", 0.506, 0.9579, 0.6284], ["O", 0.0736, 0.0771, 0.4715], ["O", 0.2009, 0.8204, 0.582], ["O", 0.2063, 0.4891, 0.7193], ["O", 0.5512, 0.6147, 0.8954], ["O", 0.1448, 0.9872, 0.6308], ["O", 0.4986, 0.0437, 0.5243], ["O", 0.6064, 0.6259, 0.9841], ["O", 0.9622, 0.0921, 0.6671], ["O", 0.4002, 0.2502, 0.49], ["O", 0.4068, 0.1431, 0.7551], ["O", 0.309, 0.04, 0.6779], ["Ti", 0.6474, 0.9035, 0.6142], ["O", 0.6666, 0.6939, 0.8228], ["O", 0.2673, 0.4753, 0.4824], ["Ta", 0.8022, 0.3224, 0.9354], ["O", 0.4359, 0.7631, 0.8382], ["O", 0.0377, 0.8791, 0.949], ["Ti", 0.2115, 0.3589, 0.6848], ["O", 0.5187, 0.1791, 0.6729], ["O", 0.3378, 0.2938, 0.7004], ["O", 0.9732, 0.1478, 0.7493], ["O", 0.3197, 0.6727, 0.6331], ["O", 0.6443, 0.0267, 0.9451], ["O", 0.1245, 0.0568, 0.8142], ["Ta", 0.4868, 0.5188, 0.7469], ["Ta", 0.0042, 0.7412, 0.5], ["O", 0.9639, 0.4035, 0.7924], ["O", 0.9882, 0.7835, 0.554], ["O", 0.0444, 0.0193, 0.5559], ["O", 0.9349, 0.2535, 0.9525], ["Ta", 0.4067, 0.166, 0.5376], ["O", 0.5289, 0.5012, 0.5844], ["O", 0.1201, 0.0593, 0.8942], ["Ti", 0.5355, 0.5395, 0.943], ["Ti", 0.2147, 0.4419, 0.5339], ["Ti", 0.9599, 0.2511, 0.677], ["O", 0.8406, 0.4331, 0.4674], ["O", 0.442, 0.7226, 0.5588], ["O", 0.403, 0.6003, 0.7082]]}, "definitions": "The barrier for holes is the channel's valence edge less the insulator's, and that for electrons is the insulator's conduction edge less the channel's. By our own rule, the glass's valence edge passes over one filled level for every 20 anions, which in oxides usually puts it 0.2 to 0.7 eV under the highest, and with nitrogen can put it further. Its conduction edge passes over up to as many empty levels that are spread over fewer than ten atoms.", "run_times": ["r²SCAN and HSE06 on the channel's crystal in our DFT code (8 atoms): 279 s on 16 vCPUs (AMD EPYC).", "melt, quench and vibrations of the glass with PET-MAD, 6 runs (99 atoms): 1,526 to 2,087 s each on 4 vCPUs (AMD EPYC).", "r²SCAN relaxation of the glass in our DFT code, 6 runs (99 atoms): 142 to 1,364 s each on 16 vCPUs (AMD EPYC, Intel Xeon).", "levels of the glass in our DFT code, once with HSE06 and twice with dielectric-dependent PBE0, 6 runs (99 atoms): 264 to 452 s each on 16 vCPUs (AMD EPYC, Intel Xeon).", "melt and quench of the insulator on the channel with PET-MAD, 10 runs (232 atoms): 545 to 1,376 s each on 16 vCPUs (AMD EPYC, Intel Xeon).", "r²SCAN relaxation of the stack in our DFT code, 10 runs (232 atoms): 295 to 600 s each on 16 vCPUs (AMD EPYC, Intel Xeon)."]}